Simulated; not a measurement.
{"material": "amorphous Al₆₅Si₃₅ oxynitride with 43% N", "family": "silicate glasses and oxynitrides", "design": {"base": "Si", "second": "Al", "second_percent": 65, "third": null, "third_percent": 0, "fourth": null, "fourth_percent": 0, "nitrogen": 43}, "nominal_atomic_percent": {"Al": 27.33, "N": 24.92, "O": 33.04, "Si": 14.71}, "method": "One cell of this glass, which learned potentials quenched from the melt and DFT then relaxed. One cell's values scatter about the glass's. Springs kept the hot anions from pairing. So fast a quench leaves more disorder than a real glass has, and the composition may really crystallise or unmix. VASP then calculated the cells in r²SCAN+rVV10 at one k-point, without spin. A cell counts as relaxed if no force is over 0.15 eV/Å. A learned potential proposes how the ions follow a strain or a field, and directions in which it slides are pinned. That can leave one cell's modulus a fifth too high. The moduli are Voigt's averages, an upper bound. Neighbours are counted within 1.32 times the cation's usual distance to its three nearest anions, and their means are over the cations. The mean bond length averages each kind of bond's median. The formation energy is from the elements' crystals and molecules, whose runs had their own cutoff and k-meshes, with no correction. The electrons' responses are plain r²SCAN's. The spectrum is of independent electrons on a finer mesh, with the empty bands raised by HSE06's shift. Tauc's line is fitted where α is 30,000 to 200,000 per cm, and no gap is given where it ends well below the cells' lowest transitions. The index is at 633 nm, from ε∞ in a finite field, with that spectrum's dispersion.", "check_against_measurements": {"summary": "Against measurements on dense films and bulk glasses of oxides and oxynitrides, this method's mean error, and its root-mean-square error in a change, were: density 1% low and 5% (45 cases); Young's modulus 18% low and 21% (29 cases); index 1% high and 3% (34 cases); dielectric constant κ 3% low and 37% (76 cases); Tauc gap 13% low and 23% (31 cases, and 1 with no value). Over amorphous materials of all sorts, they were 1% high and 2% for 50 bond lengths, and 1% high and 13% for 53 coordination numbers. No formation energy or thermal conductivity was compared.", "properties": {"density": {"bar": "met", "least_change_taken_as_resolved": "12%"}, "Young's modulus": {"bar": "missed, with an error in a change of 21% (23% among films), against a bar of 11% and 64% for predicting no change", "least_change_taken_as_resolved": "26%"}, "refractive index": {"bar": "missed, with an error in a change of 4.1% among films, against a bar of 3.5% and 19% for predicting no change", "least_change_taken_as_resolved": "7%"}, "dielectric constant κ": {"bar": "missed, with an error in a change of 37% (45% among films), against a bar of 15% and 90% for predicting no change", "least_change_taken_as_resolved": "57%"}, "Tauc gap": {"bar": "missed, with an error in a change of 23%, against a bar of 9% and 39% for predicting no change", "least_change_taken_as_resolved": "26%"}, "mean bond length": {"bar": "missed, with an error in a change of 2.7% among films, against a bar of 2% and 22% for predicting no change", "least_change_taken_as_resolved": "4%"}, "mean coordination number": {"bar": "missed, with an error in a change of 13% (15% among films), against a bar of 10% and 69% for predicting no change", "least_change_taken_as_resolved": "17%"}}}, "atoms_in_the_cell": {"Al": 27, "N": 25, "O": 33, "Si": 15}, "density_g_per_cm3": 3.101, "youngs_modulus_gpa": 197.755, "mean_coordination": 4.357, "mean_bond_length_angstrom": 1.806, "formation_energy_ev_per_atom": -2.238, "bulk_modulus_gpa": 140.195, "shear_modulus_gpa": 78.17, "failures": [], "structure_from_the_learned_potential": {"cubic_cell_side_angstrom": 10.282, "positions_angstrom": {"Al": [[5.91, 3.328, 3.889], [0.47, 0.427, 6.435], [0.173, 7.657, 5.801], [2.78, 8.335, 6.098], [6.16, 3.19, 1.028], [2.347, 2.648, 5.069], [6.826, 8.857, 2.34], [6.462, 7.468, 9.922], [2.919, 2.788, 0.216], [4.998, 1.649, 9.182], [1.496, 6.374, 10.248], [7.741, 1.515, 2.699], [5.613, 3.08, 6.881], [2.445, 1.65, 8.027], [10.237, 0.625, 9.628], [7.955, 2.872, 9.177], [2.505, 9.781, 1.254], [8.716, 5.407, 9.819], [7.092, 0.017, 9.951], [0.703, 1.771, 2.111], [7.73, 7.691, 6.072], [9.614, 9.325, 1.367], [7.926, 2.038, 5.911], [3.092, 4.501, 7.774], [9.42, 3.624, 3.846], [4.569, 0.844, 5.918], [1.487, 5.271, 5.211]], "N": [[2.998, 8.758, 10.091], [1.029, 3.665, 4.167], [4.205, 2.057, 7.384], [4.626, 3.5, 10.205], [4.666, 6.86, 2.849], [1.295, 9.323, 5.499], [5.153, 4.828, 7.786], [8.143, 7.036, 9.464], [8.84, 9.673, 9.694], [5.575, 6.079, 0.367], [3.705, 3.203, 3.633], [9.288, 4.366, 8.317], [1.795, 3.219, 1.559], [3.488, 0.751, 4.453], [6.047, 6.991, 5.493], [5.842, 1.905, 2.598], [7.256, 7.047, 2.445], [6.786, 1.777, 10.197], [0.559, 7.801, 9.422], [5.295, 7.751, 8.506], [1.128, 0.15, 8.287], [0.72, 0.243, 0.976], [1.928, 3.36, 8.818], [2.351, 8.774, 2.802], [3.158, 5.912, 9.144]], "O": [[10.136, 5.723, 5.997], [1.772, 6.883, 5.89], [5.81, 0.076, 8.657], [0.23, 5.055, 0.008], [2.341, 5.684, 3.599], [7.233, 2.684, 7.548], [7.665, 5.77, 6.78], [6.065, 1.721, 5.583], [5.925, 9.121, 3.797], [9.74, 2.338, 9.601], [7.041, 9.088, 6.849], [2.633, 4.266, 6.129], [1.066, 0.877, 3.586], [2.379, 6.499, 1.392], [9.007, 3.55, 5.753], [5.865, 4.247, 5.469], [9.325, 2.376, 2.378], [9.331, 8.059, 7.176], [6.359, 8.984, 0.63], [4.388, 9.525, 6.623], [6.151, 4.466, 2.459], [2.68, 8.156, 7.827], [7.611, 4.161, 0.114], [7.729, 2.676, 4.095], [3.682, 7.923, 4.737], [8.16, 10.093, 2.266], [8.93, 7.611, 4.672], [1.633, 1.764, 6.41], [3.434, 0.932, 1.761], [3.287, 1.264, 9.622], [9.115, 0.832, 6.162], [9.752, 7.775, 2.164], [9.165, 5.29, 3.294]], "Si": [[2.067, 9.953, 4.04], [3.716, 7.6, 9.055], [2.262, 4.031, 2.974], [2.935, 7.119, 2.778], [1.719, 8.964, 8.954], [4.165, 1.586, 3.037], [8.801, 6.838, 3.11], [6.008, 5.603, 6.416], [9.248, 8.141, 8.881], [5.909, 6.057, 2.043], [5.642, 9.116, 7.59], [0.336, 3.746, 9.205], [9.038, 4.815, 6.73], [4.757, 5.094, 9.563], [5.188, 7.736, 4.248]]}}, "structure_relaxed_by_dft": {"cubic_cell_side_angstrom": 10.278, "positions_angstrom": {"Al": [[5.899, 3.344, 3.871], [0.469, 0.424, 6.438], [0.183, 7.643, 5.799], [2.78, 8.319, 6.102], [6.164, 3.196, 1.014], [2.373, 2.637, 5.068], [6.82, 8.861, 2.346], [6.465, 7.468, 9.918], [2.914, 2.801, 0.208], [4.994, 1.643, 9.172], [1.502, 6.375, 10.242], [7.74, 1.517, 2.717], [5.604, 3.075, 6.874], [2.443, 1.659, 8.021], [10.231, 0.628, 9.621], [7.951, 2.872, 9.17], [2.499, 9.78, 1.266], [8.717, 5.403, 9.82], [7.085, 0.021, 9.94], [0.693, 1.766, 2.11], [7.74, 7.673, 6.079], [9.609, 9.331, 1.373], [7.914, 2.037, 5.905], [3.087, 4.536, 7.763], [9.417, 3.619, 3.85], [4.573, 0.838, 5.919], [1.484, 5.256, 5.209]], "N": [[3.005, 8.774, 10.093], [1.031, 3.65, 4.172], [4.203, 2.037, 7.377], [4.623, 3.503, 10.196], [4.658, 6.846, 2.853], [1.291, 9.31, 5.503], [5.133, 4.829, 7.774], [8.143, 7.032, 9.458], [8.836, 9.672, 9.693], [5.572, 6.083, 0.364], [3.707, 3.214, 3.609], [9.299, 4.367, 8.315], [1.78, 3.215, 1.55], [3.463, 0.781, 4.465], [6.047, 6.986, 5.497], [5.845, 1.904, 2.593], [7.247, 7.047, 2.46], [6.768, 1.78, 10.176], [0.568, 7.803, 9.424], [5.297, 7.745, 8.504], [1.129, 0.154, 8.281], [0.722, 0.243, 0.968], [1.935, 3.375, 8.805], [2.338, 8.773, 2.812], [3.157, 5.92, 9.139]], "O": [[10.132, 5.712, 5.986], [1.781, 6.86, 5.912], [5.803, 0.069, 8.646], [0.232, 5.062, 0.013], [2.308, 5.686, 3.589], [7.233, 2.713, 7.54], [7.665, 5.753, 6.772], [6.072, 1.705, 5.592], [5.902, 9.121, 3.791], [9.737, 2.337, 9.594], [7.052, 9.071, 6.852], [2.651, 4.257, 6.12], [1.042, 0.867, 3.581], [2.397, 6.513, 1.381], [9.014, 3.533, 5.75], [5.857, 4.237, 5.458], [9.317, 2.375, 2.382], [9.34, 8.042, 7.177], [6.364, 8.982, 0.632], [4.394, 9.505, 6.599], [6.154, 4.466, 2.442], [2.69, 8.168, 7.831], [7.607, 4.161, 0.111], [7.719, 2.68, 4.098], [3.668, 7.902, 4.732], [8.158, 10.096, 2.275], [8.934, 7.6, 4.671], [1.623, 1.77, 6.406], [3.436, 0.919, 1.773], [3.276, 1.276, 9.619], [9.106, 0.828, 6.174], [9.747, 7.776, 2.157], [9.165, 5.286, 3.292]], "Si": [[2.051, 9.953, 4.046], [3.723, 7.608, 9.065], [2.244, 4.021, 2.97], [2.93, 7.12, 2.787], [1.724, 8.97, 8.958], [4.17, 1.591, 3.035], [8.8, 6.837, 3.109], [6.003, 5.593, 6.41], [9.253, 8.138, 8.884], [5.906, 6.06, 2.041], [5.644, 9.104, 7.58], [0.345, 3.747, 9.209], [9.04, 4.801, 6.727], [4.755, 5.095, 9.561], [5.182, 7.724, 4.25]]}}, "run_times": ["melt and quench on the learned potential PET-MAD-S 1.6 (with VASP's single points, to correct its pressure), 6 runs (100 to 102 atoms): 5,407 to 6,507 s each on 4 vCPUs (AMD EPYC).", "r²SCAN+rVV10 relaxation in VASP, 6 runs (100 to 102 atoms): 181 to 399 s each on 16 vCPUs (AMD EPYC, Intel Xeon).", "r²SCAN response to a field in VASP, 4 runs (100 to 102 atoms): 457 to 1,003 s each on 16 vCPUs (AMD EPYC).", "r²SCAN+rVV10 force constants in VASP, 4 runs (100 to 102 atoms): 501 to 698 s each on 16 vCPUs (AMD EPYC).", "r²SCAN+rVV10 elastic constants in VASP, 6 runs (100 to 102 atoms): 478 to 1,002 s each on 16 vCPUs (AMD EPYC, Intel Xeon).", "HSE06 levels in VASP, 4 runs (100 to 102 atoms): 101 to 230 s each on 16 vCPUs (AMD EPYC, Intel Xeon).", "r²SCAN optical spectrum in VASP, 4 runs (100 to 102 atoms): 295 to 369 s each on 16 vCPUs (AMD EPYC, Intel Xeon)."]}